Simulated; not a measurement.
{"formula": "Ca2ZnBiSb", "space_group": "Cmc2_1", "property": "effective masses", "method": {"name": "r²SCAN+rVV10 without spin–orbit coupling or phonons, as the bare bands' conductivity masses, averaged over each edge's carriers at 300 K", "program": "The DFT code and BoltzTraP2 26.3.1", "known_error": "In our tests on two lead chalcogenides, of whose gaps spin–orbit coupling takes much, masses without it were about four times the measured ones or more."}, "notes": ["A carrier's mass is the harmonic mean over directions.", "The distance to the next band is the least at one k-point, among the states within 0.1 eV of the edge.", "Coordinates of k are in the reciprocal axes of the conventional cell.", "The remaining notes are on the crystal's structure and ground state.", "Without spin–orbit coupling, the gap in r²SCAN+rVV10 of a compound of Pb, Bi or Po can be far wider than the real one, as it is in PbTe and Bi₂Te₃.", "With spin–orbit coupling a gap in r²SCAN+rVV10 is usually too narrow, so it needn't be nearer the real one than the gap without."], "caution": "Some of these results are doubtful; see the notes after them.", "values": {"electron_mass_mₑ": 0.32, "electron_masses_by_direction_mₑ": {"along a": 0.14, "along c": 0.81, "along b": 1.1}, "electron_density_of_states_mass_mₑ": 0.48, "effective_density_of_conduction_states_at_300_K_per_cm3": 8.5e+18, "conduction_bottom_at": "zone-boundary point k = (0, 1, 0)", "distance_to_the_next_conduction_band_eV": 1.04, "hole_mass_mₑ": 0.26, "hole_masses_by_direction_mₑ": {"along c": 0.12, "along b": 0.5, "along a": 0.73}, "hole_density_of_states_mass_mₑ": 0.48, "effective_density_of_valence_states_at_300_K_per_cm3": 8.4e+18, "valence_top_at": "near k = (0, 0.1, 0)", "distance_to_the_next_valence_band_eV": 0.11}, "structure": {"cell": {"a": 4.579, "b": 17.199, "c": 7.186}, "sites": [["Ca", "4a", 0, 0.0167, 0], ["Ca", "4a", 0, 0.1993, 0.2861], ["Zn", "4a", 0, 0.4101, 0.16], ["Bi", "4a", 0, 0.1705, 0.7607], ["Sb", "4a", 0, 0.4324, 0.779]], "relaxed_in": "r²SCAN+rVV10", "starting_structure": "a calculated one from the Open Quantum Materials Database"}, "ground_state": {"method": "r²SCAN+rVV10", "program": "dft", "energy_above_hull_meV_per_atom": 0, "magnetic_order": "none"}, "notes_on_the_results": {"notes": ["Spin–orbit coupling, which is left out, takes much of HSE06's gap, so the real masses may be far from these, and even several times lighter.", "Spin–orbit coupling may invert these bands, which would make these masses false."]}, "run_times": {"this_property": ["r²SCAN+rVV10 single point with band energies, 6 runs (10 atoms, 120 k-points): from 12 s (bands at 42 k-points) to 25 s (bands at 211 k-points) on 16 vCPUs (AMD EPYC), summing to 2.1 min.", "BoltzTraP2, band interpolation and Boltzmann transport (10 atoms, 5 bands, 570 irreducible k-points): 12 s on 4 vCPUs (Intel Xeon).", "Together these used 34 vCPU-minutes."]}}